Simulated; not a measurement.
{"formula": "CoRuAs6", "space_group": "C2/m", "property": "orbital make-up of the electronic states", "method": {"name": "r²SCAN, with Löwdin's projections of the states", "program": "our DFT code", "known_error": "In our tests on 61 crystals, our DFT code and VASP agreed within 0.05 eV on a centre and 1 point on a share nine times in ten, but another choice of orbitals often changes a share by 10 to 60% of itself, and typically moves a centre by 0.1 eV, or by 0.3 for an early metal's d and 0.7 for a metal's p."}, "notes": ["Our DFT code projects the states on free atoms' orbitals, made orthogonal by Löwdin's method, and our own script averages over energy, so counts and shares are approximate.", "A shell's centre is the mean energy of the middle 80% of its filled states, over all its element's atoms, and its marks are the means around their 10% and 90% points. Its count includes its share of the bonds, so a formally empty shell has one too.", "Energies are from the Fermi level, and states are counted down to −12 eV, or −17 for As 4s and As 4p. A shell may have gaps between its marks, so its centre is a mean and needn't be a level. Weight in a distant band can pull a mark far out, and the centre too.", "Densities of states are of both spins, and are converged to about 5%, except beside narrow peaks and in dips. Those at the Fermi level are averaged over about 0.1 eV, so beside a steep edge they take in its tail.", "The rest of the states lies in shells that aren't named, such as most elements' outer s, or in no orbital, as between the atoms. Most metals' empty p shells aren't projected on, so their neighbours' counts and shares take in part of that weight.", "The remaining notes are on the crystal's structure and ground state.", "r²SCAN puts the magnetic metals Cr, Fe and Co too low in energy beside many of their compounds, so one that has been made can seem unstable, most of all where that element is among its competing phases."], "values": {"filled_shells": {"Co 3d": {"electrons_per_atom": 7.9, "centre_eV": -1.5, "lower_mark_eV": -3.4, "upper_mark_eV": -0.6}, "Ru 4d": {"electrons_per_atom": 7.5, "centre_eV": -1.91, "lower_mark_eV": -5.0, "upper_mark_eV": -0.3}, "As 4s": {"electrons_per_atom": 1.7, "centre_eV": -10.62, "lower_mark_eV": -13.3, "upper_mark_eV": -5.8}, "As 4p": {"electrons_per_atom": 3.3, "centre_eV": -3.16, "lower_mark_eV": -7.8, "upper_mark_eV": -0.6}}, "states_at_the_fermi_level_per_eV_per_atom": 0.43, "mean_states_per_eV_per_atom_in_ranges_from_the_fermi_level": {"−1.5 to 0 eV": 1.15, "−0.3 to 0 eV": 0.77, "0 to 0.3 eV": 0.33, "0 to 1.5 eV": 0.098}, "shares_at_the_fermi_level_percent": {"As 4p": 51, "Ru 4d": 32, "Co 3d": 13, "As 4s": 1, "the rest": 3}, "states_at_the_fermi_level_per_eV_per_atom_of_its_element": {"Co 3d": 0.43, "Ru 4d": 1.09, "As 4s": 0.007, "As 4p": 0.29}}, "structure": {"cell": {"a": 11.767, "b": 8.34, "c": 8.364, "beta": 134.6}, "sites": [["Co", "4e", 0.25, 0.25, 0], ["Ru", "4f", 0.25, 0.25, 0.5], ["As", "4i", 0.1476, 0, 0.2939], ["As", "4i", 0.1597, 0, 0.0085], ["As", "8j", 0.0062, 0.3512, 0.8535], ["As", "8j", 0.1485, 0.1533, 0.6546]], "relaxed_in": "r²SCAN", "starting_structure": "a calculated one from the Alexandria database"}, "ground_state": {"method": "r²SCAN", "program": "our DFT code", "energy_above_hull_meV_per_atom": 64, "magnetic_order": "none"}, "notes_on_the_results": {"notes": ["Within 1.5 eV of the Fermi level the density of states, per eV and atom and averaged over about 0.1 eV, is highest (1.54) at −1.20 eV. It stays above half of that from −1.78 to −0.18 eV, which reaches beyond those 1.5 eV. Within 1.5 eV of the Fermi level it is lowest (0.004) at +1.10 eV."]}, "run_times": {"this_property": ["Our DFT code, r²SCAN single point with density of states (16 atoms, 6×6×6 k-mesh, 11×11×11 k-mesh for the density of states): 3.1 min on 16 vCPUs (Intel Xeon)."]}}